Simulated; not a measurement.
{"material": "amorphous SiO₂/largely crystalline HfO₂ with an oxide layer of 75% Gd and 25% Ca", "family": "dipole layers between amorphous silica and largely crystalline hafnia", "design": {"dopant": "Gd", "codopant": "Ca", "share": 25}, "added_cations_1e14_per_cm2": {"Ca": 1.81, "Gd": 5.44}, "method": "Learned potentials made this structure. NEP89 quenched the two films, and PET-MAD relaxed them, and then, with every mass set to 25 u, melted the middle of the stack at 5000 K, held it at 3200 K for 4.5 ps, cooled it to 1400 K in 9 ps and then to 100 K, and relaxed it. r²SCAN in VASP at 420 eV (PAW, Γ point, dipole correction) then relaxed it for up to 12 steps, towards 0.12 eV/Å. Atoms tagged 0 stayed where the potentials put them, and those tagged 2 moved as one body. A threshold shift is the vacuum step of a blank, which is the same stack with a layer of HfO₂, less this stack's. The learned potential is poor for open 4f shells, so it melted Y in place of Gd, and only the DFT relaxation tells the two apart. There Gd is trivalent, with its 4f electrons held in the core, so their levels are left out of the gap. Our DFT code has no PAW file of Eu, Gd or Yb with 4f in the core, so VASP calculated these cells. The undoped ones are our DFT code's.", "check_against_measurements": "This method missed its check: for six elements, differences between mean shifts were 0.32 V off, where 0.25 was allowed and predicting no change gives 0.44. That supports a large change's direction, and not its size. The other quantities are unchecked. No measured shift was compared for Ca. Measured with Gd alone, in other stacks: about −0.35 V from a cap of unknown dose, though +0.11 V without the gate's silicon overlayer (Caraveo-Frescas et al., Applied Physics Letters, 2012).", "limits": "There is no silicon channel, gate metal or fixed charge, and the layer was put at the interface by hand. The potentials have no explicit long-range electrostatics. PET-MAD's energies favour large dipoles more than r²SCAN's do, so it probably exaggerates differences between layers. The slab's free faces can set its gap. The melt's height is fixed by an assumed volume for each oxide, which the added thickness mostly repeats.", "note": "This is one small glass. Its step scatters from glass to glass by 0.6 to 1.2 V, depending on the layer, so only the mean of many is a prediction. A state's shares are of its weight inside VASP's PAW spheres, and another division would give other shares.", "zero_of_the_shifts": "The blank only adds HfO₂ to HfO₂, which should shift nothing, yet its vacuum step lies 0.26 ± 0.05 V from that of the stack with no layer, for an unknown cause. So the zero of these shifts is unsure by about that much, and those from the blank were mostly more negative than the measured ones.", "threshold_shift_of_all_cells_V": {"mean": -0.67, "standard_error": 0.079, "cells": 127, "mean_from_the_stack_with_no_layer": -0.409}, "r2SCAN": {"vacuum_step_hafnia_less_silica_eV": -0.037, "slab_gap_eV": 3.9, "highest_filled_state_shares": {"O": 0.91, "Si": 0.0, "Hf": 0.04, "Gd": 0.04, "Ca": 0.0}, "lowest_empty_state_shares": {"O": 0.54, "Si": 0.3, "Hf": 0.04, "Gd": 0.08, "Ca": 0.03}, "threshold_shift_V": -1.589, "largest_force_left_eV_per_angstrom": 0.085, "dopants": {"Ca": {"effective_coordination_number": 4.74, "oxygen_bond_angstrom": 2.338, "share_of_its_oxygens_on_Si": 0.75, "share_of_its_oxygens_on_Hf": 0.42}, "Gd": {"effective_coordination_number": 5.28, "oxygen_bond_angstrom": 2.273, "share_of_its_oxygens_on_Si": 0.46, "share_of_its_oxygens_on_Hf": 0.62}}, "Si_O_Si_bridges": 41, "oxygens_on_one_Si": 14, "O_O_bonds": 0}, "structure_from_the_learned_potentials": {"cell_angstrom": [10.5, 10.5, 29.0], "elements": "O Si O O O O O O O O O O O Si Si Si O O Si Si O O O O Si Si O Si Si O Si O Si O O O O Si O Si Si O O O Si O O O O O Si O O O O O O O Si O Si O Si O O Si Si Si Si O O O O Hf O O O Hf O O O Hf O O Hf O O Hf Hf O O Hf O O O O Hf O O O O Hf Hf O Hf O Hf Hf O Hf O O O Hf O O Hf O O Hf O O O Hf Hf O Hf O O O O Hf Hf O O Hf O O O O O Hf O O O Gd Ca Gd Gd O O Gd O O Gd Ca O O Gd O O O O", "tags": "1001100011101111001100100000111001101100011111010110100111100001110011001211212221112211222111111221212222212112122211212211211122122112211122211111111111111111111", "positions_angstrom": [[4.329, 10.365, 13.541], [8.002, 7.991, 6.022], [7.133, 3.147, 7.392], [7.85, 6.629, 9.517], [1.094, 6.218, 10.674], [8.863, 3.274, 5.485], [6.727, 7.056, 5.635], [1.797, 2.548, 8.472], [6.807, 7.132, 14.45], [4.17, 8.988, 16.483], [2.805, 8.101, 9.704], [3.029, 1.208, 6.558], [0.349, 10.222, 19.507], [5.143, 10.116, 12.164], [9.734, 3.232, 11.709], [4.904, 4.388, 14.444], [7.755, 9.486, 5.36], [6.931, 1.698, 5.136], [4.63, 4.833, 11.353], [0.722, 0.64, 11.577], [6.109, 5.636, 7.768], [7.339, 0.576, 7.496], [9.787, 4.746, 12.274], [2.779, 5.827, 8.373], [5.842, 5.8, 6.181], [6.678, 1.872, 8.263], [9.803, 2.257, 7.94], [6.895, 0.259, 5.937], [4.229, 8.864, 9.464], [6.291, 3.76, 14.997], [0.75, 5.63, 12.228], [10.271, 7.116, 8.153], [10.006, 3.238, 6.622], [8.23, 0.022, 11.332], [4.158, 3.355, 11.11], [5.298, 10.439, 5.94], [5.965, 5.32, 10.462], [7.4, 1.388, 11.291], [10.113, 4.796, 7.068], [2.876, 5.554, 6.774], [8.895, 7.682, 8.811], [7.058, 1.888, 9.803], [8.234, 2.642, 11.902], [5.888, 8.729, 12.496], [9.109, 9.162, 11.508], [10.315, 3.364, 10.191], [8.03, 8.326, 7.606], [3.613, 6.002, 10.914], [1.516, 6.285, 6.188], [2.226, 0.522, 12.024], [3.893, 10.366, 17.344], [4.183, 9.732, 8.105], [6.064, 1.032, 12.162], [0.881, 2.665, 5.973], [4.234, 6.1, 6.05], [9.336, 8.681, 9.975], [0.505, 6.818, 13.271], [0.031, 9.761, 12.093], [2.489, 6.494, 9.864], [3.01, 3.944, 6.58], [10.464, 6.344, 6.729], [6.355, 4.455, 5.365], [4.367, 0.51, 7.143], [1.829, 4.52, 12.611], [0.417, 0.854, 9.988], [6.272, 6.332, 9.205], [2.219, 2.569, 6.892], [7.271, 3.165, 5.78], [0.355, 2.243, 9.154], [5.411, 7.71, 9.358], [9.401, 7.14, 5.723], [5.075, 1.674, 8.046], [8.412, 5.802, 16.487], [9.301, 10.124, 23.436], [9.474, 8.135, 18.413], [3.655, 7.604, 14.202], [5.8, 8.66, 22.043], [7.876, 6.797, 18.112], [2.301, 0.883, 21.856], [2.302, 3.409, 22.045], [7.551, 0.918, 23.812], [9.406, 3.916, 19.883], [1.935, 7.929, 18.233], [6.495, 10.022, 15.23], [7.55, 7.542, 22.333], [4.049, 6.168, 23.804], [5.131, 5.108, 12.919], [5.846, 8.496, 19.45], [2.301, 10.126, 23.438], [4.052, 8.976, 23.864], [9.299, 0.878, 21.853], [5.718, 4.614, 19.817], [5.818, 3.691, 18.075], [6.9, 8.622, 17.738], [7.852, 5.08, 19.262], [0.396, 5.126, 19.682], [7.954, 0.014, 16.5], [4.051, 0.918, 23.808], [2.301, 8.659, 22.046], [5.862, 6.538, 18.815], [5.802, 6.135, 21.851], [2.044, 6.093, 19.454], [4.051, 2.293, 22.337], [9.301, 3.404, 22.048], [5.801, 4.877, 23.433], [7.548, 3.728, 23.863], [4.049, 7.544, 22.335], [0.509, 1.661, 18.388], [7.55, 8.976, 23.86], [2.174, 9.203, 19.785], [4.556, 2.48, 20.127], [0.552, 3.725, 23.863], [2.311, 10.378, 17.918], [5.802, 10.127, 23.436], [9.302, 8.655, 22.045], [0.548, 6.166, 23.813], [5.378, 8.502, 14.558], [3.785, 4.988, 19.614], [9.304, 6.128, 21.852], [9.084, 9.307, 20.049], [2.295, 6.132, 21.854], [4.051, 3.727, 23.862], [0.801, 7.796, 20.344], [0.324, 9.054, 17.146], [0.55, 7.538, 22.338], [3.871, 7.984, 20.189], [6.1, 1.352, 19.533], [7.681, 7.718, 20.249], [0.551, 8.975, 23.864], [7.55, 6.169, 23.804], [7.48, 2.659, 20.278], [2.3, 4.876, 23.436], [7.55, 2.291, 22.338], [1.898, 2.585, 17.547], [4.71, 10.22, 18.837], [0.551, 2.29, 22.337], [5.801, 3.41, 22.042], [0.332, 2.402, 20.252], [7.294, 10.161, 19.967], [2.26, 5.485, 17.571], [5.803, 0.884, 21.856], [9.301, 4.875, 23.436], [0.549, 0.916, 23.808], [9.126, 8.84, 15.903], [4.069, 2.995, 14.136], [2.916, 7.064, 16.21], [6.847, 6.736, 12.255], [3.597, 3.765, 17.499], [2.739, 2.63, 12.531], [7.063, 1.262, 17.805], [4.355, 1.217, 16.599], [5.671, 1.497, 14.773], [8.63, 8.027, 12.494], [7.891, 1.689, 15.432], [7.662, 3.453, 16.812], [1.912, 8.699, 13.42], [9.986, 0.392, 17.108], [1.19, 8.286, 15.568], [9.019, 7.156, 14.675], [0.232, 2.059, 12.342], [4.121, 5.162, 15.613], [9.481, 3.007, 18.092], [4.521, 9.914, 10.673]]}, "structure_after_r2SCAN": {"cell_angstrom": [10.5, 10.5, 29.0], "elements": "O Si O O O O O O O O O O O Si Si Si O O Si Si O O O O Si Si O Si Si O Si O Si O O O O Si O Si Si O O O Si O O O O O Si O O O O O O O Si O Si O Si O O Si Si Si Si O O O O Hf O O O Hf O O O Hf O O Hf O O Hf Hf O O Hf O O O O Hf O O O O Hf Hf O Hf O Hf Hf O Hf O O O Hf O O Hf O O Hf O O O Hf Hf O Hf O O O O Hf Hf O O Hf O O O O O Hf O O O Gd Ca Gd Gd O O Gd O O Gd Ca O O Gd O O O O", "tags": "1001100011101111001100100000111001101100011111010110100111100001110011001211212221112211222111111221212222212112122211212211211122122112211122211111111111111111111", "positions_angstrom": [[4.592, 10.403, 13.489], [8.002, 7.991, 6.022], [7.133, 3.147, 7.392], [7.883, 6.628, 9.528], [1.205, 6.14, 10.667], [8.863, 3.274, 5.485], [6.727, 7.056, 5.635], [1.797, 2.548, 8.472], [7.184, 7.141, 14.342], [4.862, 9.048, 16.324], [2.89, 8.08, 9.756], [3.029, 1.208, 6.558], [1.041, 10.295, 19.215], [5.364, 10.146, 12.097], [9.884, 3.255, 11.755], [5.432, 4.458, 14.375], [7.755, 9.486, 5.36], [6.931, 1.698, 5.136], [4.772, 4.804, 11.361], [0.891, 0.668, 11.566], [6.109, 5.636, 7.768], [7.339, 0.576, 7.496], [9.996, 4.759, 12.35], [2.779, 5.827, 8.373], [5.842, 5.8, 6.181], [6.678, 1.872, 8.263], [9.803, 2.257, 7.94], [6.895, 0.259, 5.937], [4.294, 8.863, 9.462], [6.886, 3.845, 14.736], [0.985, 5.592, 12.244], [10.271, 7.116, 8.153], [10.006, 3.238, 6.622], [8.454, 0.104, 11.326], [4.31, 3.307, 11.22], [5.298, 10.439, 5.94], [6.052, 5.266, 10.4], [7.588, 1.44, 11.242], [10.113, 4.796, 7.068], [2.876, 5.554, 6.774], [8.895, 7.682, 8.811], [7.175, 1.91, 9.764], [8.358, 2.708, 11.894], [6.251, 8.833, 12.363], [9.295, 9.207, 11.443], [10.355, 3.387, 10.198], [8.03, 8.326, 7.606], [3.73, 5.945, 10.888], [1.516, 6.285, 6.188], [2.404, 0.544, 12.002], [4.606, 10.444, 17.172], [4.183, 9.732, 8.105], [6.239, 1.083, 12.071], [0.881, 2.665, 5.973], [4.234, 6.1, 6.05], [9.367, 8.751, 9.89], [0.881, 6.833, 13.242], [0.238, 9.75, 12.01], [2.585, 6.464, 9.877], [3.01, 3.944, 6.58], [10.464, 6.344, 6.729], [6.355, 4.455, 5.365], [4.367, 0.51, 7.143], [2.04, 4.454, 12.609], [0.509, 0.881, 9.991], [6.306, 6.323, 9.196], [2.219, 2.569, 6.892], [7.271, 3.165, 5.78], [0.364, 2.259, 9.161], [5.461, 7.706, 9.324], [9.401, 7.14, 5.723], [5.075, 1.674, 8.046], [9.022, 5.858, 16.319], [10.044, 10.222, 23.169], [10.161, 8.207, 18.198], [4.189, 7.645, 14.007], [6.544, 8.759, 21.775], [8.568, 6.88, 17.949], [3.044, 0.982, 21.589], [3.045, 3.507, 21.777], [8.295, 1.016, 23.544], [10.122, 3.988, 19.652], [2.609, 8.01, 18.02], [7.134, 10.079, 14.943], [8.294, 7.64, 22.065], [4.793, 6.267, 23.536], [5.41, 5.158, 12.846], [6.57, 8.62, 19.225], [3.045, 10.224, 23.17], [4.796, 9.075, 23.596], [10.042, 0.976, 21.586], [6.437, 4.756, 19.608], [6.542, 3.727, 17.925], [7.605, 8.7, 17.509], [8.572, 5.178, 19.091], [1.091, 5.226, 19.523], [8.612, 0.084, 16.206], [4.795, 1.016, 23.54], [3.045, 8.757, 21.778], [6.585, 6.647, 18.629], [6.545, 6.233, 21.584], [2.733, 6.186, 19.266], [4.794, 2.392, 22.069], [10.044, 3.502, 21.78], [6.545, 4.976, 23.165], [8.291, 3.826, 23.595], [4.793, 7.643, 22.067], [1.172, 1.751, 18.112], [8.293, 9.074, 23.592], [2.882, 9.299, 19.565], [5.247, 2.546, 19.882], [1.296, 3.823, 23.595], [3.05, 10.461, 17.763], [6.545, 10.225, 23.169], [10.046, 8.754, 21.777], [1.292, 6.264, 23.545], [5.868, 8.582, 14.456], [4.51, 5.114, 19.411], [10.048, 6.226, 21.584], [9.795, 9.417, 19.812], [3.039, 6.231, 21.586], [4.795, 3.826, 23.595], [1.515, 7.902, 20.102], [0.968, 9.149, 16.954], [1.294, 7.637, 22.07], [4.597, 8.122, 19.935], [6.833, 1.485, 19.263], [8.401, 7.839, 20.006], [1.295, 9.073, 23.596], [8.294, 6.267, 23.536], [8.241, 2.72, 20.027], [3.044, 4.975, 23.168], [8.293, 2.389, 22.07], [2.515, 2.592, 17.126], [5.481, 10.328, 18.612], [1.295, 2.388, 22.069], [6.544, 3.509, 21.774], [1.084, 2.5, 19.976], [8.029, 10.284, 19.703], [2.865, 5.496, 17.432], [6.547, 0.983, 21.588], [10.045, 4.974, 23.169], [1.292, 1.014, 23.54], [9.785, 8.916, 15.69], [4.533, 3.085, 14.202], [3.509, 7.114, 16.072], [7.094, 6.722, 12.156], [4.252, 3.774, 17.384], [3.006, 2.565, 12.782], [7.764, 1.332, 17.514], [5.043, 1.289, 16.414], [6.279, 1.587, 14.56], [8.892, 7.999, 12.369], [8.548, 1.753, 15.133], [8.342, 3.518, 16.573], [2.396, 8.748, 13.255], [10.631, 0.479, 16.864], [1.868, 8.447, 15.399], [9.442, 7.188, 14.512], [0.363, 2.054, 12.346], [4.8, 5.266, 15.594], [10.187, 3.11, 17.849], [4.643, 9.903, 10.656]]}, "run_times": ["melt and quench of 2 cells with the learned potential PET-MAD, 64 runs (163 atoms): 2,271 to 5,568 s each on 4 vCPUs (AMD EPYC, Intel Xeon).", "r²SCAN relaxation in VASP, 127 runs (163 atoms): 936 to 10,244 s each on 16 vCPUs (AMD EPYC, Intel Xeon).", "HSE06 single point in VASP, 4 runs (163 atoms): 1,462 to 2,427 s each on 16 vCPUs (AMD EPYC, Intel Xeon)."]}